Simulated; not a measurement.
{"formula": "Er(SeO3)F", "space_group": "P2_1/c", "property": "electric field gradients and quadrupole couplings", "method": {"name": "r²SCAN", "program": "our DFT code", "known_error": "In our tests on 74 crystals, 83 quadrupole couplings of various elements lay typically 10% from the measured ones, and within 25% four times in five, though small ones can be far off."}, "notes": ["The gradients are for atoms at rest. Vzz is the tensor's principal value of largest size. A coupling is the size of eQVzz/h, for the isotope's tabulated quadrupole moment Q (Stone, IAEA, INDC(NDS)-0833, 2021). A site's number counts its element's sites in the structure's order.", "Any hyperfine field from the 4f moments of Er is left out.", "The remaining notes are on the crystal's structure and ground state.", "Er is calculated as trivalent, with its 4f electrons held in the core, so their moment and levels are left out. Its PAW file is pslibrary's, regenerated with an added f projector that was set by agreement with VASP.", "The gap in r²SCAN is usually too narrow, but the 4f levels that are left out, above all Pr's and Tb's, can really lie inside a wide gap, and make the real one narrower still."], "caution": "Some of these results are doubtful; see the notes after them.", "structure": {"cell": {"a": 6.526, "b": 6.854, "c": 7.105, "beta": 98.58}, "sites": [["Er", "4e", 0.1377, 0.1413, 0.3245], ["Se", "4e", 0.3532, 0.6188, 0.2899], ["O", "4e", 0.1749, 0.0315, 0.6486], ["O", "4e", 0.1778, 0.6932, 0.7799], ["O", "4e", 0.4836, 0.1851, 0.361], ["F", "4e", 0.1636, 0.1179, 0.0252]], "relaxed_in": "r²SCAN", "starting_structure": "a calculated one from the Materials Project"}, "values": {"sites": {"Er": {"Vzz_1e21_V_per_m2": null}, "Se": {"Vzz_1e21_V_per_m2": -36.4, "asymmetry": 0.2}, "O1": {"Vzz_1e21_V_per_m2": 12.8, "asymmetry": 0.1, "Vzz_axis": "towards a neighbouring Se", "isotope": "17O", "quadrupole_coupling_size_MHz": 7.95, "highest_NQR_line_MHz": 2.38}, "O2": {"Vzz_1e21_V_per_m2": 13.6, "asymmetry": 0.3, "Vzz_axis": "towards a neighbouring Se", "isotope": "17O", "quadrupole_coupling_size_MHz": 8.41, "highest_NQR_line_MHz": 2.48}, "O3": {"Vzz_1e21_V_per_m2": 12.9, "asymmetry": 0.18, "Vzz_axis": "towards a neighbouring Se", "isotope": "17O", "quadrupole_coupling_size_MHz": 7.99, "highest_NQR_line_MHz": 2.38}, "F": {"Vzz_1e21_V_per_m2": 3.58, "asymmetry": 0.58}}}, "ground_state": {"method": "r²SCAN", "program": "our DFT code", "energy_above_hull_meV_per_atom": 0, "magnetic_order_without_4f_moments": "none"}, "notes_on_the_results": {"notes": ["In 10²¹ V/m², Vzz comes out as −8.74 (asymmetry 0.95) at Er. That isn't given as a value, since the 4f electrons are frozen as a round shell, which leaves out their own gradient.", "By Löwdin's projections, O1's p orbital along the axis of Vzz holds 1.42 electrons, and the two across it 1.77 each on average; O2's p orbital along the axis of Vzz holds 1.40 electrons, and the two across it 1.78 each on average; O3's p orbital along the axis of Vzz holds 1.41 electrons, and the two across it 1.78 each on average. These counts move charge from anions to cations, so they compare only between sites with like neighbours, and to about 0.03 electron. In our tests such counts followed large changes of a gradient, but not always those of about 10%.", "Where the asymmetry is near 1, Vzz's sign and axis say little."]}, "run_times": {"this_property": ["Our DFT code, r²SCAN single point with electric field gradients (24 atoms, 126 k-points): 16 s on 16 vCPUs (AMD EPYC).", "Our DFT code, r²SCAN single point (24 atoms, 126 k-points): 22 s on 16 vCPUs (AMD EPYC).", "Together these used 10 vCPU-minutes."]}}